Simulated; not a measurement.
{"material": "amorphous Si₅₀Al₄₀Ti₁₀ oxide", "nominal_atomic_percent": {"Al": 14.29, "O": 64.29, "Si": 17.86, "Ti": 3.57}, "how_its_cells_were_made": "The learned potential PET-MAD-S 1.6 cooled 6 melts of about 98 atoms (starting temperature 3800 to 4500 K) at 84 to 99 K/ps, with its pressure corrected to DFT's, to 45% of their starting temperature, and then to 300 K in a few ps. VASP, in r²SCAN+rVV10 without spin, then relaxed each glass's atoms and volume at 0 K. Springs kept the hot anions from pairing. So fast a quench leaves more disorder than a real glass has, and the composition may really crystallise or unmix.", "cell": "Number 1 of 6. One cell's values scatter about the glass's.", "atoms_in_the_cell": {"Al": 14, "O": 65, "Si": 18, "Ti": 4}, "structure": {"method": "A learned potential's quench, last relaxed in r²SCAN+rVV10 by our DFT code.", "cubic_cell_side_angstrom": 10.774, "positions_angstrom": {"Al": [[2.06, 2.22, 7.26], [8.14, 2.17, 7.31], [9.94, 6.31, 1.2], [9.09, 4.92, 3.87], [4.76, 8.69, 5.24], [3.5, 7.31, 0.06], [1.32, 1.61, 9.95], [8.64, 7.71, 2.98], [8.1, 9.24, 0.42], [1.78, 4.28, 4.47], [5.74, 7.98, 2.11], [5.14, 5.36, 0.15], [10.28, 8.38, 9.34], [3.1, 9.11, 3.19]], "O": [[5.03, 10.44, 5.71], [5.95, 7.47, 5.46], [4.97, 3.94, 1.15], [0.3, 10.54, 5.85], [9.1, 4.24, 9.24], [9.71, 6.31, 2.99], [6.55, 9.05, 1.06], [8.54, 1.22, 8.72], [4.47, 8.19, 7.48], [0.74, 1.95, 2.4], [2.24, 5.82, 5.04], [0.36, 10.12, 2.06], [7.13, 3.57, 7.5], [5.43, 5.68, 7.41], [9.56, 2.63, 6.44], [8.02, 5.73, 5.01], [2.8, 2.25, 8.89], [6.78, 5.11, 10.35], [8.57, 9.03, 9.45], [2.79, 8.33, 9.61], [6.94, 7.05, 3.11], [4.96, 3.64, 9.04], [2.09, 7.31, 7.22], [4.72, 1.57, 10.61], [7.99, 3.61, 3.37], [8.98, 4.91, 0.97], [4.82, 8.8, 3.38], [0.94, 4.64, 9.18], [0.37, 7.74, 5.29], [1.77, 3.23, 0.32], [2.49, 9.91, 7.49], [6.12, 1.68, 2.03], [1.9, 0.21, 0.03], [8.99, 7.91, 1.23], [10.01, 6.7, 9.25], [2.97, 0.0, 3.66], [7.0, 7.46, 8.25], [10.42, 1.71, 10.67], [5.56, 2.29, 4.45], [4.7, 6.83, 1.32], [1.34, 3.46, 6.28], [0.09, 9.27, 8.02], [2.82, 1.24, 6.07], [7.18, 1.1, 6.29], [0.76, 5.9, 0.72], [9.02, 9.02, 4.01], [0.39, 8.74, 10.73], [8.81, 1.03, 3.11], [2.57, 8.73, 1.52], [10.58, 4.28, 4.61], [2.95, 8.33, 4.89], [4.66, 3.55, 6.5], [3.1, 5.53, 10.62], [10.26, 5.16, 7.08], [0.85, 1.14, 8.11], [3.42, 2.08, 2.05], [1.82, 4.25, 2.72], [5.03, 1.2, 7.96], [8.62, 8.87, 6.75], [7.93, 2.66, 0.09], [8.69, 0.16, 0.53], [5.49, 5.06, 4.39], [6.52, 9.95, 7.96], [3.31, 3.24, 4.46], [4.9, 6.82, 9.69]], "Si": [[7.7, 8.88, 8.05], [1.63, 4.88, 10.64], [10.51, 3.85, 6.18], [2.92, 8.45, 8.04], [1.99, 2.87, 1.96], [5.46, 7.05, 8.21], [6.58, 6.29, 4.59], [4.81, 3.69, 4.9], [8.12, 4.28, 10.56], [4.43, 2.11, 9.15], [1.87, 7.24, 5.61], [5.95, 0.3, 6.95], [0.93, 10.43, 7.35], [5.67, 4.12, 7.65], [10.25, 5.23, 8.7], [1.36, 9.66, 0.8], [4.86, 2.37, 1.27], [8.83, 1.45, 10.26]], "Ti": [[7.28, 2.03, 3.39], [3.8, 1.16, 4.65], [10.16, 0.85, 1.91], [9.95, 9.09, 5.53]]}}, "density": {"method": "The volume that VASP's r²SCAN+rVV10 gave after the learned potential's quench.", "known_error": "It was 4% from the measured density (root mean square) in 45 oxide glasses and dense films.", "g_per_cm3": 2.81}, "thermal_conductivity": {"method": "Calculated by the harmonic theory of Allen and Feldman, in r²SCAN+rVV10 without spin, by our plane-wave PAW DFT code. That relaxed the cell's atoms again at its volume, to 0.003 eV/Å, and found its force constants by perturbation theory, at 500 eV and Γ. They were interpolated to 4×4×4 wavevectors, with the long-ranged forces of the Born charges. A mode's diffusivity sums its couplings to the others by the heat flux, and we gave that sum's delta function a Gaussian's standard deviation of 1.5 meV, which is four spacings of the lower half of the modes. The modes have Bose–Einstein statistics, and the structure is frozen at every temperature. Anharmonicity, the long free paths of sound waves, any electrons' heat and a film's interfaces are left out.", "known_error": "It usually reads low, and it failed its check on films. For about 55 bulk oxide glasses at room temperature, it gave a median 0.8 of the measured value, and 0.65 to 1.1 for eight in ten. About a quarter of those were measured as diffusivities, which we multiplied by our own heat capacities. For 19 oxide and nitride films the median was 0.8 too, but that range was 0.5 to 1.6, and it predicted the changes between one laboratory's films no better than assuming none. In–Zn and In–Ga–Zn oxides read 0.45 to 0.75, and no oxide of Hf or Zr could be checked. Other temperatures are nearly unchecked, and the cold values can be much lower still, as Si₃N₄'s was at 100 K.", "at_300_k_w_per_m_k": 1.04, "along_x_y_and_z_at_300_k_w_per_m_k": [1.16, 0.978, 0.995], "by_temperature_w_per_m_k": {"100 K": 0.485, "150 K": 0.698, "200 K": 0.851, "250 K": 0.962, "300 K": 1.04, "400 K": 1.15, "500 K": 1.22, "600 K": 1.26}}, "dielectric_response": {"method": "Perturbation theory in r²SCAN+rVV10 by our DFT code, on a shifted 2×2×2 mesh, with the ions' part from the harmonic modes at Γ. One soft mode can dominate that part in a cell.", "known_error": "These weren't themselves checked against measurements. In 356 oxide cells both constants were a median 2% above those of a method in VASP, whose static constant erred by about 25% against measured oxides. That one was 1.6 to 1.8 times too high for five of nine films with much La or Zr, and only 0.4 to 0.6 of the four highest measured constants, those of Nb₂O₅, SrTa₂O₆, LaLuO₃ and a bismuth borate.", "electronic_dielectric_constant": 2.71, "static_dielectric_constant": 6.81, "mean_born_charges_e": {"Al": 2.88, "O": -1.77, "Si": 3.27, "Ti": 3.91}}, "run_times": ["r²SCAN+rVV10 relaxation, perturbation theory with a field and Allen–Feldman sums in our DFT code (101 atoms): 509 s on 16 vCPUs (AMD EPYC)."]}